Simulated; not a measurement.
{"formula": "Pd8AgZn2", "space_group": "C2/m", "property": "electric field gradients and quadrupole couplings", "method": {"name": "r²SCAN", "program": "our DFT code", "known_error": "In our tests on 74 crystals, 83 quadrupole couplings of various elements lay typically 10% from the measured ones, and within 25% four times in five, though small ones can be far off."}, "notes": ["The gradients are for atoms at rest. Vzz is the tensor's principal value of largest size. A coupling is the size of eQVzz/h, for the isotope's tabulated quadrupole moment Q (Stone, IAEA, INDC(NDS)-0833, 2021). A site's number counts its element's sites in the structure's order."], "caution": "Some of these results are doubtful; see the notes after them.", "structure": {"cell": {"a": 13.774, "b": 3.963, "c": 6.297, "beta": 108.49}, "sites": [["Pd", "4i", 0.0997, 0, 0.466], ["Pd", "4i", 0.1822, 0, 0.9182], ["Pd", "4i", 0.3538, 0, 0.7935], ["Pd", "4i", 0.4531, 0, 0.2734], ["Ag", "2a", 0, 0, 0], ["Zn", "4i", 0.2751, 0, 0.3524]], "relaxed_in": "r²SCAN", "starting_structure": "a calculated one from the Alexandria database"}, "values": {"sites": {"Pd1": {"Vzz_1e21_V_per_m2": 2.44, "asymmetry": 0.5, "isotope": "105Pd", "quadrupole_coupling_size_MHz": 38.9, "highest_NQR_line_MHz": 11.2}, "Pd2": {"Vzz_1e21_V_per_m2": -2.08, "asymmetry": 0.27, "isotope": "105Pd", "quadrupole_coupling_size_MHz": 33.2, "highest_NQR_line_MHz": 9.84}, "Pd3": {"Vzz_1e21_V_per_m2": -2.44, "asymmetry": 0.74, "isotope": "105Pd", "quadrupole_coupling_size_MHz": 39.0, "highest_NQR_line_MHz": 10.8}, "Pd4": {"Vzz_1e21_V_per_m2": -1.68, "asymmetry": 0.61, "isotope": "105Pd", "quadrupole_coupling_size_MHz": 26.9, "highest_NQR_line_MHz": 7.58}, "Ag": {"Vzz_1e21_V_per_m2": 0.66, "asymmetry": 0.4}, "Zn": {"Vzz_1e21_V_per_m2": -1.38, "asymmetry": 0.63, "Vzz_axis": "at 37° to its shortest bond (to Pd)", "isotope": "67Zn", "quadrupole_coupling_size_MHz": 4.06, "highest_NQR_line_MHz": 1.14}}}, "ground_state": {"method": "r²SCAN", "program": "our DFT code", "energy_above_hull_meV_per_atom": 13, "magnetic_order": "none"}, "notes_on_the_results": {"notes": ["The gradient at Pd1, Pd2, Pd3 and Pd4 is what is left of large parts that cancel. In our repeats of gradients over 0.3 × 10²¹ V/m² that passed our other checks, our DFT code's and VASP's sizes differed by over a quarter at 3 of 36 sites of Pd and 12 of 55 of Pt.", "At Pd1, Pd2, Pd3, Pd4 and Ag, a coarser mesh of k-points may change the gradient by up to a quarter, or by 0.04 × 10²¹ V/m² where it is small."]}, "run_times": {"this_property": ["Our DFT code, r²SCAN single point with electric field gradients, 2 runs (11 atoms): 17 s (600 k-points) and 30 s (1,250 k-points) on 16 vCPUs (AMD EPYC)."]}}